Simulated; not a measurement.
{"formula": "GaN", "space_group": "F-43m", "property": "the optical frequencies, with the atoms that move in each", "method": {"name": "lattice dynamics at Γ, starting from the crystal as relaxed in r²SCAN0", "program": "our DFT code", "run_in": "r²SCAN0", "as_run": ["Our DFT code calculated the vibrations at Γ by perturbation theory in r²SCAN0, for the relaxed crystal."], "in_general": "The harmonic frequencies at the zone centre of the primitive cell are calculated in the ground state's own method and magnetic order, for a metal or an insulator. They leave out the longitudinal shift, anharmonicity and the rest of the zone, so they can't show that a crystal is stable. Against 15 or more crystals' measurements, r²SCAN's and HSE06's highest frequency was typically 2 or 3% off, more if soft. Our DFT code gives the force constants, or VASP the forces on displaced atoms, from which our own scripts take them. The scripts impose the crystal's symmetry and the acoustic sum rule, and find the modes."}, "notes": ["Our DFT code calculated the vibrations at Γ by perturbation theory in r²SCAN0, for the relaxed crystal."], "values": {"lowest_optical_vibration_at_Γ_in_cm⁻¹": 567, "highest_vibration_at_Γ_without_the_longitudinal_shift_in_cm⁻¹": 567}, "structure": {"cell": {"a": 4.471}, "sites": [["Ga", "4a", 0, 0, 0], ["N", "4c", 0.25, 0.25, 0.25]], "relaxed_in": "r²SCAN0", "starting_structure": "a calculated one from the Open Quantum Materials Database"}, "notes_on_the_results": {"notes": ["Optical vibrations at Γ in cm⁻¹: 567 (×3). Its kinetic energy is 83% N and 17% Ga. In a polar crystal these are the transverse frequencies.", "Each element's frequency in cm⁻¹, if one of its atoms moved in every primitive cell, all in step, with the other atoms held, as a root mean square over sites and directions: Ga 232 and N 517. That leaves out the forces between an atom and its own copies, the nearest 3.2 Å away, so an atom that moved alone could be far faster. The root mean square of all the frequencies at Γ, with the three acoustic ones as zero, is 401 cm⁻¹."]}, "run_times": {"this_calculation": ["Our DFT code, r²SCAN0 DFPT Γ-point phonons with their ground state (2 atoms, 9×9×9 k-mesh): 40 s on 16 vCPUs (AMD EPYC)."]}}